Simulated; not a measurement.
{"formula": "Ba8Pd3Au2", "space_group": "Cmmm", "property": "optical response and colour of a metal", "method": {"name": "r²SCAN", "program": "dft", "known_error": "In our tests on 21 metals, its reflectance near 633 nm missed the measured one by 4 percentage points in the median, but by 19 to 28 in copper, TiN and AuAl₂, and in an earlier test by 38 in VN."}, "notes": ["The spectrum is that of independent particles, without local fields or spin–orbit coupling. The free electrons' damping isn't calculated, but taken as 0.1 eV. The transitions between bands are smeared by 0.1 eV, and their lifetimes, which would smooth peaks and dips, are left out.", "A reflectance is a flat surface's at normal incidence, and the colour is that of its mirror reflection in daylight. They and ε are means over polarisations. The film is free-standing and has that mean ε, and the sunlight is AM1.5G. The sphere is far smaller than the wavelength, and a value for a range is a mean over photon energy. The dip is the lowest clear local minimum from 390 to 750 nm, and its place is only rough.", "The lowest plasmon is taken as the first energy at which ε₁ rises through zero with an ε₂ under 2, or under 5 if that zero is sharp. The strongest peak of energy loss can lie far higher. Over 8 eV ε₁ often grazes zero, so the plasmon can be many eV wide, and another zero could have counted. Its energy hasn't been tested against measurement."], "values": {"unscreened_plasma_energy_of_free_electrons_eV": 2.27, "least_unscreened_plasma_energy_over_polarisations_eV": 2.14, "polarisation_of_plasmon_and_onset": "none, as they are those of the mean ε", "lowest_plasmon_eV": 8.57, "interband_onset_eV": null, "reflectance_percent": {"450 nm": 28, "550 nm": 39, "633 nm": 43, "650 nm": 45}, "permittivity_at_633_nm": {"ε1": -1.8, "ε2": 7.2}, "dip_in_reflectance": {"wavelength_nm": 480, "reflectance_percent": 25}, "interband_ε2": {"0.5 eV": 35, "0.75 eV": 30, "1 eV": 29, "1.25 eV": 19, "1.5 eV": 11, "2 eV": 7.1, "3 eV": 7.5, "5 eV": 5.4}, "plasmonic_quality_−ε1/ε2_at_633_nm": 0.26, "colour_CIELAB": {"L*": 68, "a*": 4, "b*": 13, "C*": 14}, "sunlight_absorbed_by_an_opaque_piece_percent": 50, "daylight_through_a_10_nm_film_percent": 55, "width_of_hyperbolic_range_eV": 0.0, "absorption_of_a_small_sphere_in_water_um2_per_um3": {"400 to 700 nm": 29, "700 to 1350 nm": 10}, "mean_interband_ε2_from_800_to_2500_nm": 24}, "structure": {"cell": {"a": 11.084, "b": 15.725, "c": 5.535}, "sites": [["Ba", "4i", 0, 0.1222, 0], ["Ba", "4i", 0, 0.3816, 0], ["Ba", "8q", 0.2444, 0.3796, 0.5], ["Pd", "2c", 0.5, 0, 0.5], ["Pd", "4g", 0.2447, 0, 0], ["Au", "4j", 0, 0.2468, 0.5]], "relaxed_in": "r²SCAN", "starting_structure": "a calculated one from the Alexandria database"}, "ground_state": {"method": "r²SCAN", "program": "dft", "energy_above_hull_meV_per_atom": 34, "magnetic_order": "none"}, "notes_on_the_results": {"notes": ["The free electrons' plasma energy is 2.27 eV (2.1 along a, 2.4 along b and 2.3 along c). The mean ε₁ first rises through zero at 2.44 eV, but with an ε₂ of 4.9 that is too damped to count as a plasmon. With such a loss a zero counts only if its width is under a fifth of its energy, and this one's width is 1.03 eV. The lowest zero that is sharp, or has little loss, is the plasmon at 8.57 eV.", "Up to 8 eV, the mean ε₂ of the transitions between bands has local peaks of 7.5 at 3.0 eV and 5.8 at 4.6 eV. It is already over 1 at 0.3 eV, the lowest energy that is looked at, so no onset is given. A clear window, in which it stays under 1 just above the plasmon, is looked for only where the plasmon lies under 5 eV.", "At 633 nm, depending on the polarisation, it reflects 44% along a, 44% along b and 41% along c, a contrast of 3 points.", "Between 0.5 and 5 eV, a small sphere of it in water absorbs with its most prominent peak at 2.39 eV, where its cross-section for each volume is 36 μm² per μm³ and ε is −0.99 + 5.1i for the polarisation that absorbs most. By 5 eV that cross-section has risen further, to 76. The sphere's plasmon needs ε₁ near −3.5 and a small ε₂.", "From 4.68 eV to 4.90 eV, ε₁ is negative for one polarisation and positive for another, and that is the widest of several such stretches. But to count as hyperbolic it has to be larger in size than ε₂ in both, and no such range is 0.05 eV wide. Within that stretch it comes nearest at 4.84 eV, where ε is −0.37 + 5.5i along a, 0.47 + 5.6i along b and −0.23 + 5.4i along c."]}, "run_times": {"this_property": ["r²SCAN single point with independent-particle optics (13 atoms, 120 k-points, 60-point k-mesh for the optics, 270 bands, k·p interpolation between the k-points): 4.2 min on 4 vCPUs (AMD EPYC)."]}}